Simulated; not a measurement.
{"formula": "K2TaBr6", "space_group": "P2_1/c", "property": "magnetic ordering temperature, exchange couplings and magnons", "method": {"name": "r²SCAN+rVV10 fit to collinear orders' energies, with a classical Monte Carlo", "program": "The DFT code and UppASD 6.0.2", "known_error": "On insulators in our tests, it came within a quarter of the measured ordering temperature for 8 of 17, and was mostly too high."}, "notes": ["The couplings are from the energies of collinear orders, with the relaxed crystal held. 13 runs were made, in cells of up to 36 atoms. The k-meshes have 16 to 36 points.", "The Curie–Weiss temperature is much rougher than an ordering temperature, and can have the wrong sign where couplings compete.", "A coupling's neighbours are the number of such pairs that an atom of its first site has, on average.", "With the same couplings, quantum spins S would have mean-field and Curie–Weiss temperatures (S + 1)/S times as large as these classical ones.", "The values leave out spin–orbit coupling.", "The remaining notes are on the crystal's structure and ground state.", "Without a U, the gap in r²SCAN+rVV10 of a compound with moments on an open d shell can be several times too narrow.", "The magnetic orders were compared without spin–orbit coupling, which is strong on Ta, and can change which is lowest.", "r²SCAN+rVV10 can choose the wrong magnetic order, or give one to a crystal that really has none."], "values": {"curie_temperature_K": 20, "mean_field_temperature_K": 25, "curie_weiss_temperature_K": 25, "model_keeps_the_order": true, "magnon_bandwidth_meV": 22, "spin_wave_stiffness_meV_Å2": 115, "exchange_stiffness_pJ_per_m": 0.16, "mean_spins_with_what_they_induce_μB": {"Ta": 1.0}, "chief_couplings": [{"pair": "Ta–Ta", "distance_Å": 7.31, "neighbours": 4, "J_meV": 0.74}, {"pair": "Ta–Ta", "distance_Å": 7.31, "neighbours": 4, "J_meV": 0.62}, {"pair": "Ta–Ta", "distance_Å": 7.33, "neighbours": 2, "J_meV": 0.19}, {"pair": "Ta–Ta", "distance_Å": 7.51, "neighbours": 2, "J_meV": 0.36}]}, "structure": {"cell": {"a": 7.334, "b": 7.514, "c": 12.554, "beta": 125.78}, "sites": [["K", "4e", 0.2659, 0.0649, 0.749], ["Ta", "2a", 0, 0, 0], ["Br", "4e", 0.1791, -0.0002, 0.2461], ["Br", "4e", 0.2301, 0.7184, 0.0323], ["Br", "4e", 0.3194, 0.1967, 0.0357]], "relaxed_in": "r²SCAN+rVV10", "starting_structure": "a calculated one from the Open Quantum Materials Database"}, "ground_state": {"method": "r²SCAN+rVV10", "program": "dft", "energy_above_hull_meV_per_atom": 2, "magnetic_order": "ferromagnetic"}, "notes_on_the_results": {"notes": ["They are fitted to E = −Σ J e·e over pairs of unit vectors, so a positive J favours parallel spins. There are 4 couplings, out to 7.5 Å, which take in those of longer bonds. The fit misses the energies by 0.04 meV per spin, where those energies span 5.5 meV per spin.", "All of one atom's couplings add up to: Ta +6.53 meV.", "In the model this order is stable against every small turn, so no spiral, canting or other order lies lower.", "The magnons are from linear spin-wave theory without anisotropy. Their stiffness is the geometric mean of three principal values that run from 92 to 140 meV Å²."]}, "run_times": {"this_property": ["r²SCAN+rVV10 single point, 13 runs (spin-polarised): from 29 s (36 atoms, 18 k-points) to 2.2 min (36 atoms, 16 k-points) on 16 vCPUs, summing to 12 min.", "UppASD, classical Heisenberg Monte Carlo temperature scan with the model's ground state and spin waves (2 spins and 12 couplings per cell, supercells of some thousands of spins): 12 s on 16 vCPUs (Intel Xeon).", "Together these used 3.3 vCPU-hours."]}}